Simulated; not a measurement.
{"formula": "Li2SrSe2", "space_group": "P-3m1", "property": "effective masses", "method": {"name": "r²SCAN without spin–orbit coupling or phonons, as the bare bands' conductivity masses, averaged over each edge's carriers at 300 K", "program": "The DFT code and BoltzTraP2 26.3.1", "known_error": "In our tests against HSE06 with spin–orbit coupling, r²SCAN's mean masses were 8% off for the electrons of 12 semiconductors and 13% off for the holes of nine, which were mostly too light."}, "notes": ["A carrier's mass is the harmonic mean over directions.", "The distance to the next band is the least at one k-point, among the states within 0.1 eV of the edge.", "Spin–orbit coupling splits a degenerate valence top, and can make the holes' density-of-states mass lighter.", "The remaining notes are on the crystal's structure and ground state.", "The gap in r²SCAN is typically 20 to 30% too narrow, by our tests."], "values": {"electron_mass_mₑ": 0.63, "electron_masses_by_direction_mₑ": {"in the ab plane": 0.44, "along c": 4.0}, "electron_density_of_states_mass_mₑ": 2.7, "effective_density_of_conduction_states_at_300_K_per_cm3": 1.1e+20, "conduction_bottom_at": "M", "distance_to_the_next_conduction_band_eV": 1.18, "hole_mass_mₑ": 0.93, "hole_masses_by_direction_mₑ": {"in the ab plane": 0.79, "along c": 1.5}, "hole_density_of_states_mass_mₑ": 1.8, "effective_density_of_valence_states_at_300_K_per_cm3": 5.8e+19, "valence_top_at": "Γ", "distance_to_the_next_valence_band_eV": 0.0}, "structure": {"cell": {"a": 4.33, "c": 7.149}, "sites": [["Li", "2d", "1/3", "2/3", 0.3797], ["Sr", "1a", 0, 0, 0], ["Se", "2d", "1/3", "2/3", 0.7407]], "relaxed_in": "r²SCAN", "starting_structure": "a calculated one, made by putting other elements into a structure from the Materials Project or the Crystallography Open Database and relaxing it with the learned potential PET-OMat"}, "ground_state": {"method": "r²SCAN", "program": "dft", "energy_above_hull_meV_per_atom": 12, "magnetic_order": "none"}, "notes_on_the_results": {"notes": ["Two bands meet at the valence top, to within 5 meV."]}, "run_times": {"this_property": ["r²SCAN single point with band energies, 7 runs (5 atoms, 108 k-points): from 5 s (bands at 1 k-point) to 24 s (bands at 320 k-points) on 4 vCPUs (Intel Xeon), summing to 92 s.", "BoltzTraP2, band interpolation and Boltzmann transport (5 atoms, 4 bands, 787 irreducible k-points): 36 s on 4 vCPUs (AMD EPYC).", "Together these used 8.5 vCPU-minutes."]}}